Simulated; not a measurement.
{"formula": "Zr5CuSn3", "space_group": "P6_3/mcm", "property": "vacancy", "of": {"defect": "Zr vacancy", "site": ["Zr", "6g", 0.2616, 0, 0.25], "charge": 0}, "method": {"name": "r²SCAN supercell, relaxed in a fixed cell", "program": "dft", "known_error": "In 25 pure metals the vacancy's energy was 0.3 eV from the measured one on average and up to 1.1 eV off; no alloy or metallic compound was checked, and of magnetic compounds only two oxides, whose O vacancies were 0.3 and 0.9 eV too high."}, "notes": ["It is in a supercell of 54 atoms that repeats every 10.5 Å.", "In the compound the chemical potential of Zr is at most its element's, and wherever it is lower, the vacancy costs less by as much.", "An element's sites are numbered in the order in which the structure lists them.", "The values leave out spin–orbit coupling."], "values": {"formation_energy_with_its_atom_put_in_its_element_eV": 2.06, "the_same_with_no_atom_moved_eV": 3.16, "element_as": "ω-Zr (space group P6/mmm, lower in r²SCAN than its usual form)", "change_of_net_moment_muB": 0.0}, "structure": {"cell": {"a": 8.651, "c": 5.869}, "sites": [["Zr", "4d", "1/3", "2/3", 0], ["Zr", "6g", 0.2616, 0, 0.25], ["Cu", "2b", 0, 0, 0], ["Sn", "6g", 0.6136, 0, 0.25]], "relaxed_in": "r²SCAN", "starting_structure": "a calculated one from the Materials Project"}, "ground_state": {"method": "r²SCAN", "program": "dft", "energy_above_hull_meV_per_atom": 0, "magnetic_order": "none"}, "notes_on_the_results": {"notes": ["Of the sites that DFT relaxed, the cheapest is Zr2.", "Relaxing moves the nearest atoms: 2 Cu by 0.83 Å inwards; 5 Sn by between 0.30 Å inwards and 0.05 Å outwards. The distances that shorten by 0.4 Å or more, to under 3.6 Å, are 1 Cu–Cu from 2.93 to 2.44 Å and 6 Cu–Sn from 3.65 to 2.98 Å.", "A learned potential (PET-OMat) gave DFT its first guesses, and found no other low minimum by pushing the atoms around this vacancy. From the undistorted crystal, DFT reached the same energy. Also relaxed: Zr1, 0.33 eV higher (its largest move is Zr's 0.13 Å). That comparison is only on the relaxation's coarser k-points."]}, "run_times": {"this_property": ["The learned potential PET-OMat, relaxations of a supercell with a vacancy (53 atoms, 2 defect positions): 36 s on 16 vCPUs (AMD EPYC).", "r²SCAN relaxation in a fixed cell, 4 runs (3×3×3 k-mesh): from 64 s (53 atoms, 6 steps) to 2.8 min (53 atoms, 9 steps) on 16 vCPUs (AMD EPYC), summing to 6.6 min.", "r²SCAN single point, 10 runs: from 19 s (18 atoms, 384 k-points) to 3.1 min (53 atoms, 3×3×3 k-mesh, spin-polarised) on 16 vCPUs (AMD EPYC), summing to 19 min.", "r²SCAN single point (18 atoms, 81 k-points): 19 s on 4 vCPUs (AMD EPYC).", "Together these used 7.1 vCPU-hours.", "Its runs, timed or not, include those on the perfect crystal, but not any shared ones behind its element's energy."]}}